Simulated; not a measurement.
{"formula": "C16H36Ag2N8O8", "space_group": "P-1", "property": "effective masses", "method": {"name": "r²SCAN+rVV10 without spin–orbit coupling or phonons, as the bare bands' conductivity masses, averaged over each edge's carriers at 300 K", "program": "The DFT code and BoltzTraP2 26.3.1", "known_error": "We have no test on bands as narrow as its holes', whose masses depend strongly on the functional, and whose real carriers often hop as small polarons, while in our tests the electrons' masses of 12 semiconductors were 8% off HSE06's."}, "notes": ["A carrier's mass is the harmonic mean over directions.", "The distance to the next band is the least at one k-point, among the states within 0.1 eV of the edge.", "Values are capped at 50 mₑ. A heavier mass is only rough, and the interpolation's noise can make it far too light.", "Coordinates of k are in the reciprocal axes of the conventional cell.", "The remaining notes are on the crystal's structure and ground state.", "r²SCAN+rVV10 puts Cu's and Ag's filled d levels too high, so such a compound's gap is typically 0.6 to 1.1 eV too narrow, and can close."], "structure": {"cell": {"a": 6.529, "b": 9.091, "c": 9.974, "alpha": 74.03, "beta": 79.48, "gamma": 86.37}, "sites": [["Ag", "2i", 0.133, 0.0617, 0.3706], ["C", "2i", 0.0436, 0.7186, 0.445], ["C", "2i", 0.0645, 0.5546, 0.436], ["C", "2i", 0.1184, 0.9295, 0.8692], ["C", "2i", 0.1544, 0.6945, 0.8005], ["C", "2i", 0.273, 0.7108, 1.0091], ["C", "2i", 0.3637, 0.9089, 0.6637], ["C", "2i", 0.4817, 0.9238, 0.8737], ["C", "2i", 0.4814, 0.3113, 0.1953], ["O", "2i", 0.1355, 0.2324, 0.5137], ["O", "2i", 0.206, 0.7986, 0.4108], ["O", "2i", 0.2317, 0.3297, 0.9061], ["O", "2i", 0.4157, 0.3336, 0.6416], ["N", "2i", 0.1543, 0.863, 0.7457], ["N", "2i", 0.2773, 0.8781, 0.958], ["N", "2i", 0.3142, 0.6392, 0.8896], ["N", "2i", 0.472, 0.1427, 0.2494], ["H", "2i", 0.0019, 0.6595, 0.8639], ["H", "2i", 0.0344, 0.1063, 0.0688], ["H", "2i", 0.0091, 0.5521, 0.3392], ["H", "2i", 0.1215, 0.0542, 0.8287], ["H", "2i", 0.1189, 0.6762, 0.0697], ["H", "2i", 0.1852, 0.6445, 0.7106], ["H", "2i", 0.2283, 0.5202, 0.4249], ["H", "2i", 0.2675, 0.4316, 0.9097], ["H", "2i", 0.2997, 0.3243, 0.8108], ["H", "2i", 0.3281, 0.3019, 0.585], ["H", "2i", 0.3652, 0.0333, 0.6254], ["H", "2i", 0.3936, 0.6723, 0.0742], ["H", "2i", 0.3923, 0.8583, 0.5745], ["H", "2i", 0.3626, 0.3499, 0.1287], ["H", "2i", 0.399, 0.1168, 0.0606], ["H", "2i", 0.446, 0.7131, 0.3779], ["H", "2i", 0.4507, 0.3609, 0.2854], ["H", "2i", 0.4872, 0.0484, 0.8334]], "relaxed_in": "r²SCAN+rVV10", "starting_structure": "a measured one from the Crystallography Open Database"}, "values": {"electron_mass_mₑ": 1.3, "electron_masses_by_direction_mₑ": {"at 20° from a": 1.1, "at 17° from the normal to the ab plane": 1.4, "at 20° from b": 1.7}, "electron_mass_within_layers_mₑ": 1.3, "electron_density_of_states_mass_mₑ": 1.2, "effective_density_of_conduction_states_at_300_K_per_cm3": 3.3e+19, "conduction_bottom_at": "Γ", "distance_to_the_next_conduction_band_eV": 0.51, "hole_mass_mₑ": 12, "hole_masses_by_direction_mₑ": {"at 12° from a": 5.3, "at 16° from b": 18, "at 2° from the normal to the ab plane": "over 50"}, "hole_mass_within_layers_mₑ": 8.2, "hole_density_of_states_mass_mₑ": 11, "effective_density_of_valence_states_at_300_K_per_cm3": 9.3e+20, "valence_top_at": "zone-boundary point k = (0, 0.5, 0.5)", "distance_to_the_next_valence_band_eV": 0.05}, "ground_state": {"method": "r²SCAN+rVV10", "program": "dft", "energy_above_hull_meV_per_atom": 182, "magnetic_order": "none"}, "notes_on_the_results": {"notes": ["Holes, whose edge lies at the zone-boundary point k = (0, 0.5, 0.5): 5.32 mₑ at 12° from a, 18.1 at 16° from b and 120 at 2° from the normal to the ab plane, with a harmonic mean of 11.9. Within the layers the mass runs from 5.33 mₑ at 12° from a to 18.1 at 16° from b, with a harmonic mean of 8.23. Their density-of-states mass, with all bands and valleys, is 11.1 mₑ. At the edge's own wavevector, the next band lies 0.20 eV lower. Among the states within 0.1 eV of the edge, that vertical distance falls to about 0.05 eV.", "The remaining notes are on the crystal's structure and ground state.", "Its volume ends 8% smaller than in the measured structure from which it began. The calculation leaves out thermal and zero-point expansion."]}, "run_times": {"this_property": ["r²SCAN+rVV10 single point with band energies, 6 runs (70 atoms, 24 k-points): from 12 s (bands at 1 k-point) to 61 s (bands at 320 k-points) on 16 vCPUs (AMD EPYC), summing to 4.1 min.", "BoltzTraP2, band interpolation and Boltzmann transport (70 atoms, 5 bands, 443 irreducible k-points): 4 s on 4 vCPUs (AMD EPYC).", "Together these used 66 vCPU-minutes."]}}